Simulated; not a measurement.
{"material": "monolayer PtS₂ on Ta₂Se", "family": "contacts to monolayer semiconductors", "design": {"channel": "PtS2", "contact": "Ta2Se", "face": null}, "system": "monolayer PtS₂ on Ta₂Se", "channel": "PtS₂", "contact": "Ta₂Se", "contact_structure": "tetragonal", "contact_face": "(001)", "method": "One unstrained sheet on a slab of the contact, relaxed in r²SCAN+rVV10 by our DFT code, with 0.1 eV of Gaussian smearing, from a structure that the learned potential PET-MAD had chosen and relaxed. The free sheet's HSE06 band edges, with spin–orbit shifts from r²SCAN in VASP, are placed by the electrostatic potential at the sheet's innermost atoms. The values are the cells' weighted mean.", "check_against_measurements": {"summary": "Against published spectra of 18 monolayers on clean conductors (such as those of Bruix et al.), hole barriers were 0.20 eV off (root mean square, and 0.64 at worst), and the change from one channel to another 0.13 eV off, while three monolayer transistors' electron barriers (Xing et al. and Liu et al.) were 0.16 to 0.63 eV under the calculated ones. The change from one contact to another is much less sure: in those spectra it was 0.23 eV off, no better than predicting no change (0.20), and in devices, mostly of thicker flakes that were calculated as one sheet, it was 0.34 eV off against 0.42, a gain that rests on one laboratory's series, with only 5 of 14 large calculated changes measured at half their size or more. One more measured contact gave no result, as its relaxation didn't settle. A later comparison, with one spectrum each of MoSSe, WSSe, PtTe₂, phosphorene, arsenene and PbI₂ (such as that of Sakano et al.), was worse: their hole barriers were 0.38 eV off (0.73 for phosphorene), and a change of channel 0.41 eV, against 0.73 for predicting none. Beyond those, only the dichalcogenides of Mo and W, PtSe₂, InSe and GaSe were compared. The other properties, the metallic compounds and most of the other contacts weren't.", "properties": {"electron barrier": {"bar": "missed, with an error of 0.23 eV in a change of contact in spectra, against 0.20 for predicting no change, though it met the bar in devices and, over all the spectra, for a change of channel", "least_change_taken_as_resolved": "0.45 eV"}, "hole barrier": {"bar": "missed, with an error of 0.23 eV in a change of contact in spectra, against 0.20 for predicting no change, though it met the bar in devices and, over all the spectra, for a change of channel", "least_change_taken_as_resolved": "0.45 eV"}}, "failed": {"a barrier's change between two contacts, against spectra": "an error in a change of 0.23 eV, against a bar of 0.40 and 0.20 for predicting no change, though it beat that against devices"}}, "limits": "This is an ideal, clean and static contact to an undoped sheet, unlike a metal that is evaporated straight onto one. The free sheet's edges are moved rigidly, which leaves out the contact's screening of the gap and the mixing of their states. Barriers read from transistors can be far lower. Only pure Fe, Co and Ni have spin, and no charge density wave is looked for, though a contact's free top layer can relax into one. The sheet can shift one thin slab's work function by up to about 0.3 eV.", "definitions": "The electron barrier is the sheet's conduction edge less the Fermi level, and the hole barrier the Fermi level less its valence edge. The spacing is between the two facing planes of atoms. The work of separation parts the two without letting either relax.", "free_sheet": {"structure": "1T", "lattice_A": [3.523, 3.523], "ionisation_energy_eV": 6.964, "electron_affinity_eV": 4.313}, "values": {"electron_barrier_eV": 0.449, "hole_barrier_eV": 2.202, "work_function_of_slab_underside_eV": 3.802, "vacuum_level_change_on_adding_sheet_eV": 0.957, "rigid_work_of_separation_J_per_m2": 0.359, "spacing_between_outer_planes_A": 3.176}, "cells": [{"contact_thickness": "1 layer", "contact_strains": [0.0347, -0.0267], "area_A2": 182.76, "weight": 1, "values": {"electron_barrier_eV": 0.449, "hole_barrier_eV": 2.202, "work_function_of_slab_underside_eV": 3.802, "vacuum_level_change_on_adding_sheet_eV": 0.957, "rigid_work_of_separation_J_per_m2": 0.359, "spacing_between_outer_planes_A": 3.176}, "largest_force_eV_per_A": 0.018, "structure_from_learned_potential": {"cell_A": [[-1.762, 9.154, 0.0], [-19.378, -3.051, 0.0], [0.0, 0.0, 26.927]], "symbols": ["Pt", "S", "S", "Pt", "S", "S", "Pt", "S", "S", "Pt", "S", "S", "Pt", "S", "S", "Pt", "S", "S", "Pt", "S", "S", "Pt", "S", "S", "Pt", "S", "S", "Pt", "S", "S", "Pt", "S", "S", "Pt", "S", "S", "Pt", "S", "S", "Pt", "S", "S", "Pt", "S", "S", "Pt", "S", "S", "Pt", "S", "S", "Se", "Se", "Se", "Se", "Se", "Se", "Se", "Se", "Se", "Se", "Se", "Se", "Se", "Se", "Se", "Se", "Ta", "Ta", "Ta", "Ta", "Ta", "Ta", "Ta", "Ta", "Ta", "Ta", "Ta", "Ta", "Ta", "Ta", "Ta", "Ta", "Ta", "Ta", "Ta", "Ta", "Ta", "Ta", "Ta", "Ta", "Ta", "Ta", "Ta", "Ta", "Ta", "Ta", "Ta", "Ta", "Ta", "Ta", "Ta", "Ta", "Ta", "Ta", "Ta", "Ta", "Ta", "Ta", "Ta", "Ta", "Ta", "Ta", "Ta", "Ta", "Ta", "Ta", "Ta", "Ta", "Ta", "Ta", "Ta", "Ta", "Ta", "Ta", "Ta", "Ta", "Ta", "Ta", "Ta", "Ta", "Se", "Se", "Se", "Se", "Se", "Se", "Se", "Se", "Se", "Se", "Se", "Se", "Se", "Se", "Se", "Se"], "positions_A": [[-36.337, 2.404, 18.443], [-36.363, 4.435, 19.699], [-34.529, 3.418, 17.259], [-38.103, 5.459, 18.431], [-38.114, 7.487, 19.691], [-36.309, 6.469, 17.209], [-32.811, 2.396, 18.551], [-32.856, 4.424, 19.817], [-31.019, 3.425, 17.376], [-34.57, 5.45, 18.503], [-34.612, 7.477, 19.768], [-32.762, 6.478, 17.343], [-36.336, 8.5, 18.47], [-36.374, 10.526, 19.735], [-34.533, 9.52, 17.287], [-29.287, 2.412, 18.657], [-29.298, 4.448, 19.916], [-27.532, 3.447, 17.43], [-31.05, 5.453, 18.634], [-31.08, 7.486, 19.895], [-29.286, 6.483, 17.429], [-32.808, 8.505, 18.591], [-32.844, 10.534, 19.856], [-31.022, 9.54, 17.413], [-25.772, 2.424, 18.655], [-25.742, 4.468, 19.896], [-24.062, 3.44, 17.357], [-27.528, 5.474, 18.668], [-27.508, 7.516, 19.917], [-25.801, 6.501, 17.386], [-29.292, 8.515, 18.676], [-29.291, 10.555, 19.926], [-27.561, 9.541, 17.422], [-22.252, 2.43, 18.53], [-22.209, 4.471, 19.773], [-20.518, 3.436, 17.217], [-24.014, 5.48, 18.583], [-23.973, 7.526, 19.818], [-22.299, 6.487, 17.273], [-25.771, 8.533, 18.617], [-25.729, 10.578, 19.858], [-24.054, 9.549, 17.3], [-18.727, 2.415, 18.441], [-18.724, 4.452, 19.686], [-16.943, 3.418, 17.207], [-20.49, 5.472, 18.456], [-20.47, 7.507, 19.706], [-18.725, 6.476, 17.179], [-22.255, 8.528, 18.498], [-22.224, 10.571, 19.734], [-20.509, 9.529, 17.212], [-3.729, 6.484, 14.166], [-0.878, 4.57, 14.191], [-8.595, 5.717, 14.174], [-5.711, 3.82, 14.17], [-2.859, 1.896, 14.191], [0.012, -0.002, 14.169], [-13.434, 4.977, 14.187], [-10.584, 3.053, 14.165], [-7.7, 1.158, 14.174], [-4.845, -0.772, 14.184], [-18.279, 4.197, 14.18], [-15.414, 2.301, 14.186], [-12.565, 0.388, 14.162], [-9.687, -1.507, 14.18], [-17.391, -0.379, 14.177], [-14.543, -2.281, 14.168], [-2.422, -0.385, 12.964], [-1.315, 6.861, 12.963], [-7.268, -1.142, 12.971], [-6.166, 6.101, 12.962], [-3.295, 4.19, 12.967], [-0.44, 2.286, 12.968], [-12.113, -1.9, 12.962], [-11.018, 5.347, 12.968], [-8.148, 3.435, 12.96], [-5.28, 1.523, 12.969], [-16.956, -2.668, 12.962], [-15.855, 4.583, 12.968], [-13.003, 2.68, 12.966], [-10.131, 0.77, 12.96], [-17.836, 1.908, 12.97], [-14.982, 0.008, 12.962], [-3.74, 6.48, 11.345], [-0.88, 4.575, 11.352], [-8.589, 5.72, 11.348], [-5.723, 3.813, 11.346], [-2.861, 1.904, 11.353], [0.004, -0.004, 11.345], [-13.433, 4.962, 11.352], [-10.572, 3.053, 11.344], [-7.706, 1.146, 11.348], [-4.844, -0.766, 11.351], [-18.278, 4.197, 11.348], [-15.414, 2.29, 11.352], [-12.555, 0.385, 11.343], [-9.689, -1.522, 11.35], [-17.395, -0.384, 11.348], [-14.536, -2.285, 11.344], [-2.422, -0.381, 9.816], [-1.321, 6.865, 9.816], [-7.267, -1.144, 9.816], [-6.166, 6.102, 9.816], [-3.303, 4.196, 9.816], [-0.44, 2.288, 9.816], [-12.111, -1.907, 9.816], [-11.01, 5.34, 9.816], [-8.148, 3.433, 9.816], [-5.285, 1.526, 9.816], [-16.956, -2.67, 9.816], [-15.855, 4.577, 9.816], [-12.992, 2.67, 9.816], [-10.129, 0.763, 9.816], [-17.837, 1.907, 9.816], [-14.974, 0.0, 9.816], [-3.744, 6.484, 8.213], [-0.881, 4.577, 8.213], [-8.588, 5.721, 8.213], [-5.725, 3.814, 8.213], [-2.863, 1.907, 8.213], [0.0, 0.0, 8.213], [-13.432, 4.958, 8.213], [-10.57, 3.051, 8.213], [-7.707, 1.144, 8.213], [-4.844, -0.763, 8.213], [-18.277, 4.196, 8.213], [-15.414, 2.288, 8.213], [-12.552, 0.381, 8.213], [-9.689, -1.526, 8.213], [-17.396, -0.381, 8.213], [-14.534, -2.288, 8.213], [-2.422, -0.381, 7.0], [-1.321, 6.865, 7.0], [-7.267, -1.144, 7.0], [-6.166, 6.102, 7.0], [-3.303, 4.196, 7.0], [-0.44, 2.288, 7.0], [-12.111, -1.907, 7.0], [-11.01, 5.34, 7.0], [-8.148, 3.433, 7.0], [-5.285, 1.526, 7.0], [-16.956, -2.67, 7.0], [-15.855, 4.577, 7.0], [-12.992, 2.67, 7.0], [-10.129, 0.763, 7.0], [-17.837, 1.907, 7.0], [-14.974, 0.0, 7.0]]}, "structure_after_dft": {"cell_A": [[-1.762, 9.154, 0.0], [-19.378, -3.051, 0.0], [0.0, 0.0, 26.927]], "symbols": ["Pt", "S", "S", "Pt", "S", "S", "Pt", "S", "S", "Pt", "S", "S", "Pt", "S", "S", "Pt", "S", "S", "Pt", "S", "S", "Pt", "S", "S", "Pt", "S", "S", "Pt", "S", "S", "Pt", "S", "S", "Pt", "S", "S", "Pt", "S", "S", "Pt", "S", "S", "Pt", "S", "S", "Pt", "S", "S", "Pt", "S", "S", "Se", "Se", "Se", "Se", "Se", "Se", "Se", "Se", "Se", "Se", "Se", "Se", "Se", "Se", "Se", "Se", "Ta", "Ta", "Ta", "Ta", "Ta", "Ta", "Ta", "Ta", "Ta", "Ta", "Ta", "Ta", "Ta", "Ta", "Ta", "Ta", "Ta", "Ta", "Ta", "Ta", "Ta", "Ta", "Ta", "Ta", "Ta", "Ta", "Ta", "Ta", "Ta", "Ta", "Ta", "Ta", "Ta", "Ta", "Ta", "Ta", "Ta", "Ta", "Ta", "Ta", "Ta", "Ta", "Ta", "Ta", "Ta", "Ta", "Ta", "Ta", "Ta", "Ta", "Ta", "Ta", "Ta", "Ta", "Ta", "Ta", "Ta", "Ta", "Ta", "Ta", "Ta", "Ta", "Ta", "Ta", "Se", "Se", "Se", "Se", "Se", "Se", "Se", "Se", "Se", "Se", "Se", "Se", "Se", "Se", "Se", "Se"], "positions_A": [[-36.335, 2.404, 18.477], [-36.364, 4.431, 19.734], [-34.515, 3.414, 17.295], [-38.1, 5.458, 18.463], [-38.118, 7.486, 19.718], [-36.3, 6.466, 17.246], [-32.809, 2.394, 18.607], [-32.859, 4.424, 19.866], [-31.018, 3.422, 17.428], [-34.569, 5.449, 18.549], [-34.612, 7.473, 19.815], [-32.754, 6.476, 17.387], [-36.333, 8.499, 18.514], [-36.379, 10.526, 19.774], [-34.525, 9.518, 17.336], [-29.288, 2.412, 18.711], [-29.295, 4.446, 19.967], [-27.537, 3.448, 17.472], [-31.05, 5.453, 18.692], [-31.079, 7.487, 19.946], [-29.291, 6.482, 17.476], [-32.808, 8.504, 18.644], [-32.842, 10.53, 19.91], [-31.02, 9.54, 17.459], [-25.774, 2.424, 18.697], [-25.74, 4.469, 19.932], [-24.069, 3.437, 17.385], [-27.53, 5.476, 18.715], [-27.505, 7.516, 19.958], [-25.81, 6.501, 17.42], [-29.293, 8.516, 18.727], [-29.288, 10.556, 19.973], [-27.568, 9.539, 17.458], [-22.253, 2.43, 18.559], [-22.209, 4.471, 19.796], [-20.519, 3.433, 17.24], [-24.017, 5.48, 18.615], [-23.972, 7.525, 19.844], [-22.303, 6.483, 17.294], [-25.773, 8.534, 18.654], [-25.728, 10.577, 19.889], [-24.06, 9.547, 17.326], [-18.726, 2.415, 18.467], [-18.725, 4.45, 19.71], [-16.932, 3.415, 17.232], [-20.49, 5.472, 18.482], [-20.471, 7.506, 19.726], [-18.72, 6.473, 17.207], [-22.255, 8.528, 18.523], [-22.224, 10.57, 19.754], [-20.505, 9.525, 17.232], [-3.727, 6.48, 14.161], [-0.875, 4.566, 14.182], [-8.597, 5.713, 14.166], [-5.709, 3.816, 14.165], [-2.857, 1.89, 14.181], [0.01, -0.004, 14.162], [-13.44, 4.974, 14.181], [-10.585, 3.052, 14.161], [-7.698, 1.153, 14.17], [-4.845, -0.778, 14.174], [-18.277, 4.195, 14.176], [-15.422, 2.298, 14.178], [-12.566, 0.388, 14.16], [-9.689, -1.511, 14.177], [-17.396, -0.38, 14.168], [-14.542, -2.281, 14.166], [-2.417, -0.389, 12.948], [-1.311, 6.858, 12.949], [-7.267, -1.143, 12.953], [-6.161, 6.097, 12.944], [-3.289, 4.186, 12.952], [-0.438, 2.284, 12.952], [-12.116, -1.899, 12.95], [-11.02, 5.347, 12.951], [-8.147, 3.433, 12.943], [-5.275, 1.52, 12.954], [-16.955, -2.67, 12.946], [-15.858, 4.584, 12.955], [-13.005, 2.68, 12.948], [-10.133, 0.769, 12.945], [-17.838, 1.908, 12.956], [-14.982, 0.007, 12.945], [-3.74, 6.481, 11.326], [-0.88, 4.575, 11.331], [-8.59, 5.721, 11.328], [-5.722, 3.812, 11.328], [-2.862, 1.904, 11.331], [0.002, -0.002, 11.326], [-13.434, 4.962, 11.332], [-10.573, 3.053, 11.327], [-7.705, 1.145, 11.329], [-4.845, -0.765, 11.33], [-18.277, 4.196, 11.328], [-15.416, 2.291, 11.33], [-12.554, 0.384, 11.326], [-9.689, -1.523, 11.331], [-17.396, -0.381, 11.327], [-14.535, -2.286, 11.326], [-2.422, -0.381, 9.808], [-1.321, 6.865, 9.808], [-7.267, -1.144, 9.808], [-6.166, 6.102, 9.808], [-3.303, 4.196, 9.808], [-0.44, 2.288, 9.808], [-12.111, -1.907, 9.808], [-11.01, 5.34, 9.808], [-8.148, 3.433, 9.808], [-5.285, 1.526, 9.808], [-16.956, -2.67, 9.808], [-15.855, 4.577, 9.808], [-12.992, 2.67, 9.808], [-10.129, 0.763, 9.808], [-17.837, 1.907, 9.808], [-14.974, 0.0, 9.808], [-3.744, 6.484, 8.194], [-0.881, 4.577, 8.194], [-8.588, 5.721, 8.194], [-5.725, 3.814, 8.194], [-2.863, 1.907, 8.194], [0.0, 0.0, 8.194], [-13.432, 4.958, 8.194], [-10.57, 3.051, 8.194], [-7.707, 1.144, 8.194], [-4.844, -0.763, 8.194], [-18.277, 4.196, 8.194], [-15.414, 2.288, 8.194], [-12.552, 0.381, 8.194], [-9.689, -1.526, 8.194], [-17.396, -0.381, 8.194], [-14.534, -2.288, 8.194], [-2.422, -0.381, 6.965], [-1.321, 6.865, 6.965], [-7.267, -1.144, 6.965], [-6.166, 6.102, 6.965], [-3.303, 4.196, 6.965], [-0.44, 2.288, 6.965], [-12.111, -1.907, 6.965], [-11.01, 5.34, 6.965], [-8.148, 3.433, 6.965], [-5.285, 1.526, 6.965], [-16.956, -2.67, 6.965], [-15.855, 4.577, 6.965], [-12.992, 2.67, 6.965], [-10.129, 0.763, 6.965], [-17.837, 1.907, 6.965], [-14.974, 0.0, 6.965]]}}], "run_times": ["starting structure from the learned potential PET-MAD (147 atoms): 78 s on 16 vCPUs (AMD EPYC).", "r²SCAN+rVV10 relaxation in our DFT code (147 atoms): 528 s on 60 vCPUs (AMD EPYC).", "r²SCAN+rVV10 single point in our DFT code (147 atoms): 259 s on 60 vCPUs (AMD EPYC).", "r²SCAN+rVV10 single points on the whole and its two parts in our DFT code (147 atoms): 235 s on 60 vCPUs (AMD EPYC)."]}